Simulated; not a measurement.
{"formula": "CaHf3N4", "space_group": "P6_3/mmc", "property": "orbital make-up of the electronic states", "method": {"name": "r²SCAN, with Löwdin's projections of the states", "program": "our DFT code", "known_error": "In our tests on 61 crystals, our DFT code and VASP agreed within 0.05 eV on a centre and 1 point on a share nine times in ten, but another choice of orbitals often changes a share by 10 to 60% of itself, and typically moves a centre by 0.1 eV, or by 0.3 for an early metal's d and 0.7 for a metal's p."}, "notes": ["Our DFT code projects the states on free atoms' orbitals, made orthogonal by Löwdin's method, and our own script averages over energy, so counts and shares are approximate.", "A shell's centre is the mean energy of the middle 80% of its filled states, over all its element's atoms, and its marks are the means around their 10% and 90% points. Its count includes its share of the bonds, so a formally empty shell has one too.", "What a shell has below the lowest energy that is counted, as in the 2s bands of N, O and F, is left out, so its count can be short.", "Energies are from the Fermi level, and states are counted down to −12 eV. A shell may have gaps between its marks, so its centre is a mean and needn't be a level. Weight in a distant band can pull a mark far out, and the centre too.", "Densities of states are of both spins, and are converged to about 5%, except beside narrow peaks and in dips. Those at the Fermi level are averaged over about 0.1 eV, so beside a steep edge they take in its tail.", "The rest of the states lies in shells that aren't named, such as most elements' outer s, or in no orbital, as between the atoms. Most metals' empty p shells aren't projected on, so their neighbours' counts and shares take in part of that weight.", "The empty d shell of Ca is projected on for the shares, and not for the counts.", "The d shell of Ca is wide enough to take in part of the neighbours' states, so its weight at the Fermi level can be too high.", "These states are calculated without spin–orbit coupling, which would split Hf 5d."], "values": {"filled_shells": {"Hf 5d": {"electrons_per_atom": 2.3, "centre_eV": -4.81, "lower_mark_eV": -7.2, "upper_mark_eV": -0.8}, "N 2p": {"electrons_per_atom": 4.3, "centre_eV": -5.01, "lower_mark_eV": -7.0, "upper_mark_eV": -3.4}}, "states_at_the_fermi_level_per_eV_per_atom": 0.19, "mean_states_per_eV_per_atom_in_ranges_from_the_fermi_level": {"−1.5 to 0 eV": 0.14, "−0.3 to 0 eV": 0.18, "0 to 0.3 eV": 0.24, "0 to 1.5 eV": 0.3}, "shares_at_the_fermi_level_percent": {"Hf 5d": 67, "N 2p": 17, "Ca 3d": 11, "the rest": 5}, "states_at_the_fermi_level_per_eV_per_atom_of_its_element": {"Ca 3d": 0.16, "Hf 5d": 0.34, "N 2p": 0.066}}, "structure": {"cell": {"a": 3.228, "c": 21.707}, "sites": [["Ca", "2c", "1/3", "2/3", 0.25], ["Hf", "2a", 0, 0, 0], ["Hf", "4f", "1/3", "2/3", 0.6215], ["N", "4e", 0, 0, 0.175], ["N", "4f", "1/3", "2/3", 0.0603]], "relaxed_in": "r²SCAN", "starting_structure": "a calculated one from the Alexandria database"}, "ground_state": {"method": "r²SCAN", "program": "our DFT code", "energy_above_hull_meV_per_atom": 25, "magnetic_order": "none"}, "notes_on_the_results": {"notes": ["Within 1.5 eV of the Fermi level the density of states, per eV and atom and averaged over about 0.1 eV, is highest (0.38) at +1.30 eV. Within 1.5 eV of the Fermi level it is lowest (0.10) at the lower end of that range."]}, "run_times": {"this_property": ["Our DFT code, r²SCAN single point with density of states, 2 runs (16 atoms, 507 k-points, 1,587-point k-mesh for the density of states): 22 to 24 s each on 16 vCPUs (AMD EPYC).", "Of these, the runs added for the analysis of the shells (methods run: r²SCAN) used 5.9 vCPU-minutes.", "Of these, the runs added for the analysis of the Fermi level (methods run: r²SCAN) used 6.4 vCPU-minutes.", "A calculation may also rest on runs that weren't added for it."]}}